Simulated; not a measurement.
{"formula": "Ba3Cu2Al2F16", "space_group": "P2_1", "property": "orbital make-up of the electronic states", "method": {"name": "r²SCAN+U (U = 3 eV on Cu), with Löwdin's projections of the states", "program": "our DFT code", "known_error": "In our tests on eleven compounds of Cr to Ni, VASP's U, which acts on other orbitals than our DFT code's, gave the d states 1 to 9 points more of the valence edge, in one made the lowest empty state another band's, and moved the d states' centre up by up to 0.4 eV and the anion's p down by up to 0.6 in the five where those were compared, while another choice of orbitals often changes a share by 10 to 60% of itself."}, "notes": ["Our DFT code projects the states on free atoms' orbitals, made orthogonal by Löwdin's method, and our own script averages over energy, so counts and shares are approximate.", "A shell's centre is the mean energy of the middle 80% of its filled states, over all its element's atoms, and its marks are the means around their 10% and 90% points. Its count includes its share of the bonds, so a formally empty shell has one too.", "What a shell has below the lowest energy that is counted, as in the 2s bands of N, O and F, is left out, so its count can be short.", "Energies are from the valence-band top, and states are counted down to −12 eV, or −17 for Ba 5p. A shell may have gaps between its marks, so its centre is a mean and needn't be a level. Weight in a distant band can pull a mark far out, and the centre too.", "The U lowers the filled states of the shell that it acts on and raises the empty ones, so these figures depend on its size.", "The shares of the highest filled and the lowest empty state are means over any states that are degenerate with them. Those within 0.3 eV can differ, since a flatter band nearby can outweigh that state.", "The rest of the states lies in shells that aren't named, such as most elements' outer s, or in no orbital, as between the atoms. Most metals' empty p shells aren't projected on, so their neighbours' counts and shares take in part of that weight.", "The empty d shell of Ba is projected on for the shares, and not for the counts.", "The d shell of Ba is wide enough to take in part of the neighbours' states, so its weight in the filled states can be too high.", "These states are calculated without spin–orbit coupling, which would split Ba 5p.", "The remaining notes are on the crystal's structure and ground state.", "In our tests on five chlorides and bromides, the gap in r²SCAN with a U was up to 1.5 eV too narrow. We have tested no fluoride, whose gap may be several eV too narrow.", "r²SCAN+U can choose the wrong magnetic order, or give one to a crystal that really has none."], "caution": "The crystal's structure or ground state is in some doubt; see the notes after the results.", "structure": {"cell": {"a": 7.326, "b": 5.303, "c": 16.005, "beta": 96.42}, "sites": [["Ba", "2a", 0.1661, 0, 0.1146], ["Ba", "2a", 0.2541, 0.0698, 0.5303], ["Ba", "2a", 0.311, 0.02, 0.8164], ["Cu", "2a", 0.2158, 0.5485, 0.304], ["Cu", "2a", 0.4382, 0.0743, 0.3294], ["Al", "2a", 0.0796, 0.5803, 0.6596], ["Al", "2a", 0.33, 0.5267, 0.9754], ["F", "2a", 0.0323, 0.3857, 0.366], ["F", "2a", 0.0516, 0.6317, 0.2093], ["F", "2a", 0.0572, 0.6322, 0.7677], ["F", "2a", 0.1007, 0.5567, 0.5469], ["F", "2a", 0.1405, 0.9279, 0.3611], ["F", "2a", 0.1426, 0.7358, 0.9472], ["F", "2a", 0.186, 0.2587, 0.9554], ["F", "2a", 0.2073, 0.2973, 0.678], ["F", "2a", 0.2939, 0.7608, 0.6709], ["F", "2a", 0.3012, 0.5348, 0.0838], ["F", "2a", 0.3633, 0.2572, 0.2316], ["F", "2a", 0.3885, 0.3974, 0.3898], ["F", "2a", 0.4014, 0.5184, 0.8727], ["F", "2a", 0.4077, 0.7639, 0.2622], ["F", "2a", 0.4687, 0.8228, 0.9931], ["F", "2a", 0.498, 0.4208, 0.5671]], "relaxed_in": "r²SCAN+U (U = 3 eV on Cu)", "starting_structure": "a measured one from the Crystallography Open Database"}, "values": {"filled_shells": {"Ba 5p": {"electrons_per_atom": 5.9, "centre_eV": -9.48, "lower_mark_eV": -9.6, "upper_mark_eV": -8.3}, "Cu 3d": {"electrons_per_atom": 9.1, "centre_eV": -2.49, "lower_mark_eV": -4.8, "upper_mark_eV": -0.5}, "Al 3p": {"electrons_per_atom": 0.5, "centre_eV": -4.24, "lower_mark_eV": -7.0, "upper_mark_eV": -2.8}, "F 2p": {"electrons_per_atom": 5.7, "centre_eV": -2.69, "lower_mark_eV": -4.7, "upper_mark_eV": -1.2}}, "shares_within_0.3_eV_of_the_valence_band_top_percent": {"Cu 3d": 58, "F 2p": 40, "the rest": 2}, "shares_within_0.3_eV_of_the_conduction_band_bottom_percent": {"Cu 3d": 78, "F 2p": 18, "Ba 5d": 1, "the rest": 3}, "shares_of_the_highest_filled_state_percent": {"Cu 3d": 53, "F 2p": 45, "the rest": 2}, "shares_of_the_lowest_empty_state_percent": {"Cu 3d": 78, "F 2p": 18, "Ba 5d": 1, "the rest": 3}}, "ground_state": {"method": "r²SCAN+U", "program": "our DFT code", "energy_above_hull_meV_per_atom": 0, "magnetic_order": "ferrimagnetic", "kind_of_order_is_decided_in_this_method": false}, "notes_on_the_results": {"notes": ["The highest energy at which Ba 5p holds most of the states is −9.27 eV, and the next band begins 2.30 eV above that.", "The remaining notes are on the crystal's structure and ground state.", "The magnetic order is undecided, since the lowest states are too close to rank with confidence. Its opposed Cu moments are equal, as in an antiferromagnet, and it counts as ferrimagnetic only because no symmetry relates their sites.", "The electrons with a U may settle in several states, and this is the lowest that a search found in this cell."]}, "run_times": {"this_property": ["Our DFT code, r²SCAN+U single point with density of states, 2 runs (46 atoms, 60 k-points, 352-point k-mesh for the density of states, spin-polarised): 10 to 12 min each on 16 vCPUs (AMD EPYC).", "Of these, the runs added for the analysis of the shells (methods run: r²SCAN+U) used 3.1 vCPU-hours.", "Of these, the runs added for the analysis of the band edges (methods run: r²SCAN+U) used 2.7 vCPU-hours.", "A calculation may also rest on runs that weren't added for it."]}}